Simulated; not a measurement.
{"material": "Mg(0001) on NaCl(110) (rock salt structure)", "family": "metal films on oxides and halides", "design": {"metal": "Mg(0001)", "substrate": "NaCl(110)"}, "interface": "Mg(0001) on NaCl(110) (rock salt structure)", "metal_structure": "hcp", "model": "A clean film on a clean face, at 0 K. It is strained to a common cell with at least six of its atoms to a layer, and never to a smaller one or a multiple of that, even where the two lattices match, so it usually meets the face at many different sites. The work of adhesion is the work to part them, or twice the metal's surface energy if that is less. The contact angle follows from it by the Young–Dupré equation.", "method": "r²SCAN+rVV10 with PAW at 450 eV, in the DFT code. The learned potential PET-MAD searched for the face's reconstruction and the film's placing, and DFT relaxed the lowest that it found, with the ceramic's lower half held and the film's outer layers rigid. There is no dipole correction. Each material's crystal and surface energy, and an insulator's band edges, were calculated once beforehand, and aren't among this design's timed runs.", "check_against_measurements": {"summary": "The work of adhesion was compared with published wetting, mostly read at second hand (Harding 1970, Ogino 1973, Li 1992, Gladkikh 2015, and others). Nearly all is of liquid drops, whose works were divided by 0.78, the median ratio of the liquids' measured tensions to the calculated surface energies. On 46 pairs, changes were 0.73 J/m² off, against 0.84 for predicting none, but changes of substrate alone were no better than predicting none, and Fe, Co and Ni on silica came out about 1 J/m² too low. So the least change is supported only for a change of metal. A single contact angle, fitted to all pairs, does better, at 0.60. Pairs that reacted in the laboratory were left out, though some are allowed here, such as Ti on MgO. The angle was not scored, and the height and the barrier are unchecked. Three pairs that were found later, on Y₂O₃ and BaTiO₃, were missed by 0.4 to 0.6 J/m², and leave those figures nearly as they are. Only 16 of the listed crystals were compared, so the rest are unchecked, as are films of Sb, Bi and compounds.", "properties": {"work of adhesion": {"bar": "missed, with an error in a change of 0.73 J/m² where at most 0.45 was allowed, and 73% of signs right where 80% were needed", "least_change_taken_as_resolved": "0.8 J/m²"}}, "failed": {"a work of adhesion's change between two substrates": "an error in a change of 0.68 J/m², against a bar of 0.45 and 0.60 for predicting no change"}}, "work_of_adhesion_J_per_m2": 0.34, "work_to_part_J_per_m2": 0.34, "work_to_part_before_sides_relax_J_per_m2": 0.42, "work_to_part_by_PET_MAD_J_per_m2": 0.25, "given_back_as_sides_relax_J_per_m2": {"film": 0.07, "ceramic": 0.01}, "contact_angle_degrees": 119, "metal_surface_energy_J_per_m2": 0.66, "ceramic_surface_energy_mean_of_both_faces_J_per_m2": 0.47, "first_layer_above_highest_ceramic_atom_angstrom": 2.96, "first_layer_to_nearest_ceramic_atom": {"Mg–Na": {"least_angstrom": 3.33, "mean_angstrom": 3.76, "film_atoms": 10, "film_atoms_near_the_least": 5, "near_means_within_angstrom": 0.35}, "Mg–Cl": {"least_angstrom": 2.67, "mean_angstrom": 3.67, "film_atoms": 10, "film_atoms_near_the_least": 4, "near_means_within_angstrom": 0.35}}, "in_the_top_angstrom_of_a_cell_of_the_bare_face": "1 Cl and 1 Na", "area_angstrom2": 87.7, "film_principal_strains": [0.0095, -0.0109], "angle_as_laid_between_film_shortest_in_plane_bond_and_face_shortest_repeat_degrees": 0.0, "k_mesh": [5, 2, 1], "electron_barrier_with_HSE06_edges_eV": 2.06, "ceramic_HSE06_gap_on_its_mesh_eV": 6.65, "barrier_range_over_the_middle_atoms_eV": 0.24, "barrier_definition": "The bulk's HSE06 conduction edge, lined up on the electrostatic potential at the slab's middle atoms, less the slab's r²SCAN+rVV10 Fermi level. The range is the span of those atoms' line-ups. That span is between single sites of a thin, relaxed slab, and isn't the mean's error. In 173 test designs the innermost atoms alone moved the mean by at most about 0.25 eV.", "bulk_HSE06_and_r2SCAN_edges_seconds_on_16_CPUs": 3, "structure_relaxed_by_PET_MAD": {"cell_angstrom": [[0.0, 5.567, 0.0], [-15.746, 0.0, 0.0], [0.0, 0.0, 29.76]], "elements": ["Na", "Na", "Na", "Na", "Cl", "Cl", "Cl", "Cl", "Na", "Na", "Na", "Na", "Cl", "Cl", "Cl", "Cl", "Na", "Na", "Na", "Na", "Cl", "Cl", "Cl", "Cl", "Na", "Na", "Na", "Na", "Cl", "Cl", "Cl", "Cl", "Na", "Na", "Na", "Na", "Cl", "Cl", "Cl", "Cl", "Mg", "Mg", "Mg", "Mg", "Mg", "Mg", "Mg", "Mg", "Mg", "Mg", "Mg", "Mg", "Mg", "Mg", "Mg", "Mg", "Mg", "Mg", "Mg", "Mg", "Mg", "Mg", "Mg", "Mg", "Mg", "Mg", "Mg", "Mg", "Mg", "Mg", "Mg", "Mg", "Mg", "Mg", "Mg", "Mg", "Mg", "Mg", "Mg", "Mg"], "positions_angstrom": [[-9.847, 2.788, 5.679], [-5.91, 2.788, 5.679], [-1.974, 2.788, 5.679], [-13.784, 2.788, 5.679], [-9.835, 5.567, 5.5], [-5.898, 5.567, 5.5], [-1.961, 5.567, 5.5], [-13.771, 5.567, 5.5], [-11.8, 0.002, 7.423], [-7.864, 0.002, 7.423], [-3.927, 0.002, 7.423], [-15.737, 0.002, 7.423], [-11.81, 2.784, 7.505], [-7.873, 2.784, 7.505], [-3.937, 2.784, 7.505], [-0.0, 2.784, 7.505], [-9.842, 2.784, 9.481], [-5.905, 2.784, 9.481], [-1.968, 2.784, 9.481], [-13.778, 2.784, 9.481], [-9.842, 0.0, 9.481], [-5.905, 0.0, 9.481], [-1.968, 0.0, 9.481], [-13.778, 0.0, 9.481], [-11.832, 0.003, 11.434], [-7.875, -0.002, 11.492], [-3.915, 0.003, 11.427], [-0.002, 0.008, 11.407], [-11.836, 2.786, 11.492], [-7.871, 2.78, 11.552], [-3.913, 2.786, 11.486], [-0.003, 2.791, 11.463], [-9.904, 2.78, 13.373], [-5.834, 2.778, 13.375], [-1.929, 2.797, 13.353], [-13.828, 2.795, 13.354], [-9.978, 5.564, 13.515], [-5.76, 5.564, 13.508], [-1.906, 5.583, 13.444], [-13.852, 5.581, 13.448], [-1.65, 5.551, 16.044], [-0.031, 8.356, 16.515], [-4.854, 5.539, 16.097], [-3.26, 8.352, 16.553], [-7.912, 5.504, 16.546], [-6.379, 8.311, 16.684], [-10.965, 5.537, 16.131], [-9.448, 8.31, 16.691], [-14.157, 5.55, 16.049], [-12.558, 8.349, 16.562], [-3.177, 6.384, 18.957], [-1.608, 9.186, 19.086], [-6.311, 6.404, 19.084], [-4.75, 9.213, 19.137], [-9.502, 6.404, 19.087], [-7.907, 9.21, 19.197], [-12.638, 6.386, 18.966], [-11.066, 9.214, 19.144], [-0.034, 6.374, 18.934], [-14.209, 9.187, 19.09], [-1.612, 5.455, 21.698], [-0.037, 8.238, 21.698], [-4.761, 5.455, 21.698], [-3.186, 8.238, 21.698], [-7.91, 5.455, 21.698], [-6.336, 8.238, 21.698], [-11.06, 5.455, 21.698], [-9.485, 8.238, 21.698], [-14.209, 5.455, 21.698], [-12.634, 8.238, 21.698], [-3.186, 6.383, 24.26], [-1.612, 9.166, 24.26], [-6.336, 6.383, 24.26], [-4.761, 9.166, 24.26], [-9.485, 6.383, 24.26], [-7.91, 9.166, 24.26], [-12.634, 6.383, 24.26], [-11.06, 9.166, 24.26], [-0.037, 6.383, 24.26], [-14.209, 9.166, 24.26]]}, "structure_relaxed_by_DFT": {"cell_angstrom": [[0.0, 5.567, 0.0], [-15.746, 0.0, 0.0], [0.0, 0.0, 29.76]], "elements": ["Na", "Na", "Na", "Na", "Cl", "Cl", "Cl", "Cl", "Na", "Na", "Na", "Na", "Cl", "Cl", "Cl", "Cl", "Na", "Na", "Na", "Na", "Cl", "Cl", "Cl", "Cl", "Na", "Na", "Na", "Na", "Cl", "Cl", "Cl", "Cl", "Na", "Na", "Na", "Na", "Cl", "Cl", "Cl", "Cl", "Mg", "Mg", "Mg", "Mg", "Mg", "Mg", "Mg", "Mg", "Mg", "Mg", "Mg", "Mg", "Mg", "Mg", "Mg", "Mg", "Mg", "Mg", "Mg", "Mg", "Mg", "Mg", "Mg", "Mg", "Mg", "Mg", "Mg", "Mg", "Mg", "Mg", "Mg", "Mg", "Mg", "Mg", "Mg", "Mg", "Mg", "Mg", "Mg", "Mg"], "positions_angstrom": [[-9.847, 2.788, 5.679], [-5.91, 2.788, 5.679], [-1.974, 2.788, 5.679], [-13.784, 2.788, 5.679], [-9.835, 5.567, 5.5], [-5.898, 5.567, 5.5], [-1.961, 5.567, 5.5], [-13.771, 5.567, 5.5], [-11.8, 0.002, 7.423], [-7.864, 0.002, 7.423], [-3.927, 0.002, 7.423], [-15.737, 0.002, 7.423], [-11.81, 2.784, 7.505], [-7.873, 2.784, 7.505], [-3.937, 2.784, 7.505], [-0.0, 2.784, 7.505], [-9.842, 2.784, 9.481], [-5.905, 2.784, 9.481], [-1.968, 2.784, 9.481], [-13.778, 2.784, 9.481], [-9.842, 0.0, 9.481], [-5.905, 0.0, 9.481], [-1.968, 0.0, 9.481], [-13.778, 0.0, 9.481], [-11.83, 0.0, 11.468], [-7.879, -0.001, 11.567], [-3.915, 0.0, 11.462], [-0.001, 0.001, 11.436], [-11.835, 2.784, 11.454], [-7.868, 2.783, 11.501], [-3.911, 2.784, 11.455], [-0.001, 2.785, 11.438], [-9.891, 2.786, 13.376], [-5.848, 2.785, 13.378], [-1.934, 2.786, 13.37], [-13.813, 2.786, 13.369], [-9.955, 5.564, 13.422], [-5.78, 5.564, 13.437], [-1.912, 5.569, 13.394], [-13.846, 5.568, 13.398], [-1.65, 5.529, 16.052], [-0.032, 8.327, 16.507], [-4.844, 5.509, 16.136], [-3.241, 8.318, 16.549], [-7.91, 5.468, 16.558], [-6.366, 8.275, 16.669], [-10.976, 5.504, 16.183], [-9.454, 8.272, 16.675], [-14.161, 5.527, 16.054], [-12.575, 8.313, 16.559], [-3.18, 6.396, 18.968], [-1.609, 9.208, 19.067], [-6.311, 6.402, 19.082], [-4.752, 9.225, 19.111], [-9.506, 6.402, 19.088], [-7.908, 9.201, 19.174], [-12.64, 6.397, 18.979], [-11.066, 9.226, 19.116], [-0.037, 6.389, 18.938], [-14.21, 9.209, 19.07], [-1.61, 5.464, 21.66], [-0.036, 8.248, 21.66], [-4.759, 5.464, 21.66], [-3.185, 8.248, 21.66], [-7.909, 5.464, 21.66], [-6.334, 8.248, 21.66], [-11.058, 5.464, 21.66], [-9.483, 8.248, 21.66], [-14.207, 5.464, 21.66], [-12.633, 8.248, 21.66], [-3.185, 6.392, 24.223], [-1.61, 9.176, 24.223], [-6.334, 6.392, 24.223], [-4.759, 9.176, 24.223], [-9.483, 6.392, 24.223], [-7.909, 9.176, 24.223], [-12.633, 6.392, 24.223], [-11.058, 9.176, 24.223], [-0.036, 6.392, 24.223], [-14.207, 9.176, 24.223]]}, "run_times": ["search of a film's placings with PET-MAD (80 atoms): 59 s on 16 vCPUs (AMD EPYC).", "r²SCAN+rVV10 relaxation of a slab, 5 runs (40 to 80 atoms): 26 to 214 s each on 16 vCPUs (AMD EPYC, Intel Xeon).", "r²SCAN+rVV10 levels of a slab (80 atoms): 98 s on 16 vCPUs (Intel Xeon)."]}